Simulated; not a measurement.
{"formula": "LaFeO3", "space_group": "R-3c", "property": "infrared spectrum", "method": {"name": "r²SCAN+U (U = 2.5 eV on Fe), from the harmonic vibrations at Γ and the Born charges, with those charges from Berry phases, and with the electronic permittivity in HSE06", "program": "dft", "known_error": "In our tests of r²SCAN on 200 measured infrared and Raman lines of 41 crystals, half of the frequencies were within 1.6% and nine in ten within 7%, soft ones worst, but no intensity was compared with a measurement; none of those tests was on a magnet."}, "notes": ["In our tests HSE06's electronic permittivity was 5% below the measured one in MnO, and 7 to 25% below PBEsol+U's in four oxides.", "By symmetry, the optical modes are A1g + 4Eg, seen in Raman spectra alone; 3A2u + 5Eu, seen in infrared spectra alone; and 2A1u + 3A2g, seen in neither.", "Only a few kinds of bond are examined in naming a mode's motion, so it may also stretch others.", "The lines are at their harmonic, transverse frequencies, and a negative one is imaginary. Stability away from Γ wasn't calculated. Intensities are areas, averaged over directions and for a mole of the formula as it's written. A relative one has the largest as 100, and is null where symmetry forbids the line. Brackets give the direction of the field that is absorbed. Only the main shares of the kinetic energy are given.", "The remaining notes are on the crystal's structure and ground state.", "A real form can lie above another if it is made at high pressure or temperature. DFT can also misrank two forms, as r²SCAN puts rutile above anatase, and hcp Co above bcc.", "In our tests on oxides, the gap in r²SCAN with a U missed measured ones by 0.5 eV on average, and was about as often too wide as too narrow.", "r²SCAN+U can choose the wrong magnetic order, or give one to a crystal that really has none."], "caution": "Some of these results are doubtful; see the notes after them.", "structure": {"cell": {"a": 5.596, "c": 13.454}, "sites": [["La", "6a", 0, 0, 0.25], ["Fe", "6b", 0, 0, 0], ["O", "18e", 0.4301, 0, 0.25]], "relaxed_in": "r²SCAN+U (U = 2.5 eV on Fe)", "starting_structure": "a measured one from the Crystallography Open Database"}, "values": {"infrared_active_lines": 8, "strongest_line_cm-1": 297, "its_intensity_km_per_mol": 2446, "total_intensity_km_per_mol": 5544, "highest_polar_longitudinal_frequency_cm-1": 667, "lines": [{"frequency_cm-1": -22, "symmetry": "Eg", "relative_intensity": null, "raman_active": true, "kinetic_energy": "O 80%, La 20%"}, {"frequency_cm-1": 94, "symmetry": "A2u (∥ c)", "relative_intensity": 24, "raman_active": false, "kinetic_energy": "O 51%, La 38%"}, {"frequency_cm-1": 104, "symmetry": "A2g", "relative_intensity": null, "raman_active": false, "kinetic_energy": "La 98%"}, {"frequency_cm-1": 148, "symmetry": "Eu (⊥ c)", "relative_intensity": 26, "raman_active": false, "kinetic_energy": "O 54%, La 30%, Fe 16%"}, {"frequency_cm-1": 170, "symmetry": "Eg", "relative_intensity": null, "raman_active": true, "kinetic_energy": "La 80%, O 20%"}, {"frequency_cm-1": 225, "symmetry": "Eu (⊥ c)", "relative_intensity": 1, "raman_active": false, "kinetic_energy": "O 55%, Fe 35%"}, {"frequency_cm-1": 261, "symmetry": "A2u (∥ c)", "relative_intensity": 26, "raman_active": false, "kinetic_energy": "Fe 62%, O 33%"}, {"frequency_cm-1": 297, "symmetry": "Eu (⊥ c)", "relative_intensity": 100, "raman_active": false, "kinetic_energy": "O 68%, Fe 31%"}, {"frequency_cm-1": 306, "symmetry": "A1g", "relative_intensity": null, "raman_active": true, "kinetic_energy": "O 100%"}, {"frequency_cm-1": 310, "symmetry": "A1u", "relative_intensity": null, "raman_active": false, "kinetic_energy": "Fe 100%"}, {"frequency_cm-1": 315, "symmetry": "Eu (⊥ c)", "relative_intensity": 15, "raman_active": false, "kinetic_energy": "Fe 93%"}, {"frequency_cm-1": 369, "symmetry": "A2g", "relative_intensity": null, "raman_active": false, "kinetic_energy": "O 98%"}, {"frequency_cm-1": 394, "symmetry": "A1u", "relative_intensity": null, "raman_active": false, "kinetic_energy": "O 100%"}, {"frequency_cm-1": 425, "symmetry": "Eg", "relative_intensity": null, "raman_active": true, "kinetic_energy": "O 100%"}, {"frequency_cm-1": 452, "symmetry": "Eg", "relative_intensity": null, "raman_active": true, "kinetic_energy": "O 100%", "motion": "stretches Fe–O"}, {"frequency_cm-1": 515, "symmetry": "A2u (∥ c)", "relative_intensity": 16, "raman_active": false, "kinetic_energy": "O 96%", "motion": "stretches Fe–O"}, {"frequency_cm-1": 560, "symmetry": "Eu (⊥ c)", "relative_intensity": 18, "raman_active": false, "kinetic_energy": "O 97%", "motion": "stretches Fe–O"}, {"frequency_cm-1": 684, "symmetry": "A2g", "relative_intensity": null, "raman_active": false, "kinetic_energy": "O 100%", "motion": "stretches Fe–O"}]}, "ground_state": {"method": "r²SCAN+U", "program": "dft", "energy_above_hull_meV_per_atom": 6, "magnetic_order": "antiferromagnetic"}, "notes_on_the_results": {"notes": ["The Born charges, as means over directions and each element's atoms, are 4.28 for La, 4.00 for Fe and −2.76 for O. A line's dipole needn't follow from the mean Born charges, since their principal values run from −3.41 to −2.19 for O.", "The lowest vibration at Γ, at 22i cm⁻¹, is too near zero to tell whether the crystal would distort.", "The remaining notes are on the crystal's structure and ground state.", "The crystal lies 6 meV per atom above another structure of this formula, a measured one (COD 1561805) in space group Pnma."]}, "run_times": {"this_property": ["r²SCAN+U finite-difference Γ-point phonons with their ground state (10 atoms, 5×5×5 k-mesh, spin-polarised): 2.5 min on 16 vCPUs (AMD EPYC).", "r²SCAN+U single point with Berry-phase polarisation (10 atoms, 6×6×6 k-mesh, spin-polarised): 42 s on 4 vCPUs (AMD EPYC).", "r²SCAN+U single point with Berry-phase polarisation, 5 runs (10 atoms, 6×6×6 k-mesh, spin-polarised): 38 to 52 s each on 16 vCPUs (AMD EPYC), summing to 3.8 min.", "HSE06 single point (10 atoms, 50 k-points, spin-polarised): 24 s on 16 vCPUs (AMD EPYC).", "HSE06 DFPT permittivity and Born charges with their ground state (10 atoms, 50 k-points, spin-polarised): 9.9 min on 16 vCPUs (AMD EPYC).", "Together these used 4.5 vCPU-hours."]}}